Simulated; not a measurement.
{"film": "amorphous In–Ga–Zn oxide (In:Ga:Zn = 1:2:1)", "defect": "an oxygen vacancy", "method": "Plane-wave PAW DFT in VASP 6.6.1, with the potentials In_d, Ga_d_GW, Zn, O and H, at 450 eV, in a periodic amorphous cell of about 72 metal atoms, made self-consistent at the one k-point (¼, ¼, ¼). Each run begins with a rough one in PBEsol, which in a charged cell gives a BRMIX warning, as it starts from neutral atoms. Every run is a single point at a structure that r²SCAN relaxed in our DFT code, in a cell that a learned potential had quenched. A defect's structure is a minimum from a search about one site. It needn't be the lowest there, nor its charge the stable one. The cell has one defect for about 100 O, and a uniform background cancels any charge. Its O are matched to the perfect film's by the least movement, which also names any vacant site, and a distance from the defect is from the nearest of that site and its H. r²SCAN and LAK are meta-GGAs, and HSE06 is a screened hybrid. A quadrupole coupling, as NMR sees it, is C_Q = eQV_zz/h, where V_zz is the largest principal value in size of the electric field gradient at the nucleus, with the atoms at rest and no spin. η is that tensor's asymmetry, from 0 to 1, and near 1 the sign of C_Q means little. Q is 2.85783 for ²H, −25.58 for ¹⁷O, 772 for ¹¹⁵In, 107 for ⁷¹Ga and 122 for ⁶⁷Zn, in mb (Pyykkö, Mol. Phys. 116, 1328, 2018), the last good to 8%. The cores are frozen, so their polarisation is left out. The atoms described are any H, any hydroxyl's O, the nearest metal to any H on metal and, where electrons are trapped, the nearby metal or pair of metals whose spheres gain most s electrons in r²SCAN. Beside an H, those must also match the metals that hold the electrons in our DFT code. If that leaves no O or no metal, the most changed one is added, which is that within 4 Å whose 1s level the defect moves most, up or down. In, Ga and Zn count as bonded to O within 2.65, 2.35 and 2.5 Å, and to H within 2.45, 2.2 and 2.25, and H to O within 1.3.", "film's_making": "The film is modelled by 8 cubic, periodic and stoichiometric cells of 171 atoms, with no surface and no hydrogen of their own. A learned potential cooled each from a melt, at 10 K/ps from 1,900 to 700 K, at no pressure. r²SCAN relaxed the cells to zero pressure, though a cube keeps a shear stress of about 1 GPa, and aged them: it put a vacancy (neutral, and +2) or a proton at each O, or a hydride beside each metal atom, relaxed, undid that and relaxed again, and kept any form that was over 0.04 eV lower with no O–O or metal–metal bond. A wider search can still find lower ones. A sputtered or ALD film isn't made so, and its structure may differ.", "known_errors": "Against PySCF's r²SCAN with all electrons in 11 small molecules, the gradients at In, Ga and Zn were on average 10 to 12% too small with the usual potentials, and 2 to 4% with semicore ones, which free the next s and p shells. With either they were about 4% too small at O, and 3% too large at H. In four cells of amorphous InGaZnO₄, semicore potentials raised In's by 10%, Ga's by 9% and Zn's by 4%. No value here is corrected for that. In five defects' cells with the usual potentials, a cutoff of 600 eV or four k-points moved an element's in r²SCAN by under 1% on average. No larger cell was tried, and no second code has repeated a film.", "lab_check": "Against seven measured couplings of Zn, Ga and O in crystalline oxides and hydroxides, r²SCAN's median miss was 20%, which misses our bar of 15%, LAK's 20% and HSE06's 18%. r²SCAN's were 20 to 26% too small at three Ga, 43% at the one Zn, and up to 17% too large at three O. With semicore potentials, which we tried afterwards, its median miss was 18%. We found none at In or H, or in a film.", "series": "Quadrupole couplings: oxygen vacancies in amorphous In–Ga–Zn oxide (In:Ga:Zn = 1:2:1)", "cell": {"name": "cell 8, site 91", "atoms_with_no_defect": "In18 Ga36 Zn18 O99", "side_Å": 12.93, "film's_density_g/cm³": 5.66}, "charge": "+2", "metals_about_the_vacant_site_in_the_perfect_film": "InZn2", "atoms_within_4_Å_of_the_defect_or_described_below,_by_their_numbers_in_this_cell,_xyz_in_Å": "the vacant site: 0.00 0.00 0.00; O 111: 0.26 -1.11 -1.51; Zn 55: -1.49 -0.49 -1.21; In 6: 1.50 -1.32 0.09; Zn 56: -0.87 1.55 1.11; O 74: -2.27 1.06 -0.34; O 133: -0.18 0.40 2.62; O 102: -0.05 -2.39 1.35; O 79: -0.02 3.07 0.35; O 126: 1.82 1.70 -1.88; O 136: 3.22 -0.49 -1.01; O 76: 2.42 -1.52 1.98; Ga 51: 1.26 3.13 -0.93; O 93: -2.96 -0.68 2.01; O 152: -1.48 -0.03 -3.33; In 15: 0.57 -1.72 3.26; O 96: -2.75 -2.00 -1.77; O 154: -2.40 1.86 2.35; Ga 37: -3.58 0.91 1.14; Ga 53: -1.98 0.14 3.38", "about_this_form": ["The film doesn't go back once this defect is undone, so its changes include a lasting rearrangement."], "nuclei": [{"nucleus": "¹⁷O of atom 74", "is": "the most changed O within 4 Å", "neighbours_(and_how_many_O_each_metal_has)": "Zn at 1.94 Å (4 O), Ga at 1.98 Å (5 O), Zn at 2.08 Å (4 O), Ga at 2.15 Å (5 O)", "from_the_defect_Å": 2.52, "in_the_perfect_film": "Ga at 1.89 Å (5 O), Ga at 1.89 Å (5 O), Zn at 1.98 Å (4 O)", "moved_from_there_Å": 0.38, "in_the_perfect_film_in_r²SCAN": {"C_Q_MHz": 4.07, "η": 0.33}, "C_Q_MHz": {"r²SCAN": 5.03, "LAK": 4.76, "HSE06": 5.12}, "η": {"r²SCAN": 0.21, "LAK": 0.24, "HSE06": 0.2}}, {"nucleus": "⁶⁷Zn of atom 56", "is": "the most changed metal within 4 Å", "neighbours": "O at 1.90, 2.00, 2.01 and 2.08 Å; nearest metal Ga at 2.79 Å", "from_the_defect_Å": 2.09, "in_the_perfect_film": "O at 1.91, 1.96, 2.02 and 2.03 Å; nearest metal Ga at 2.89 Å", "moved_from_there_Å": 0.41, "in_the_perfect_film_in_r²SCAN": {"C_Q_MHz": 31.0, "η": 0.24}, "C_Q_MHz": {"r²SCAN": 22.0, "LAK": 22.5, "HSE06": 22.3}, "η": {"r²SCAN": 0.77, "LAK": 0.76, "HSE06": 0.81}}], "other_atoms_within_4_Å": {"columns": "the atom (and its neighbours), its distance from the defect in Å, C_Q in MHz in the perfect film in r²SCAN, the same here in r²SCAN, LAK and HSE06, and η here in r²SCAN", "rows": ["O 111 (In2Zn, was In2Ga2) 1.90 2.74 5.69 5.29 5.92 0.57", "Zn 55 (4 O) 1.98 -22.9 29.0 29.6 29.8 0.90", "In 6 (5 O) 2.00 -304 -307 -306 -330 0.90", "O 133 (In2GaZn) 2.66 -2.07 2.36 2.32 2.36 0.60", "O 102 (In2Ga, was InGaZn) 2.75 4.28 4.57 4.25 4.73 0.39", "O 79 (Ga2Zn) 3.09 5.75 6.23 5.80 6.40 0.29", "O 126 (InGa2, was Ga2) 3.12 4.79 4.63 4.35 4.79 0.30", "O 136 (In3Ga) 3.41 1.55 2.20 -2.18 2.32 1.00", "O 76 (In3Zn) 3.48 -1.92 -2.79 -2.61 -2.85 0.92", "Ga 51 (4 O) 3.50 -20.6 18.7 18.9 19.6 0.97", "O 93 (Ga3) 3.64 4.52 4.13 3.82 4.31 0.47", "O 152 (InGa2Zn) 3.65 1.96 -2.53 -2.44 -2.62 0.85", "In 15 (6 O) 3.73 -88 -132 -132 -139 0.58", "O 96 (InGaZn2) 3.84 -1.11 1.04 -1.06 1.11 0.77", "O 154 (InGa2Zn) 3.84 -2.48 -2.71 -2.51 -2.91 0.43", "Ga 37 (5 O) 3.86 11.7 19.9 20.1 20.5 0.16", "Ga 53 (5 O) 3.92 9.2 -12.3 -12.5 -12.9 0.56"]}, "run_times": ["r²SCAN ground state, with core levels and field gradients, in VASP, 2 runs (170 to 171 atoms): 720 to 754 s each on 16 vCPUs (AMD EPYC, Intel Xeon).", "LAK ground state, with core levels and field gradients, in VASP (170 atoms): 1,060 s on 16 vCPUs (Intel Xeon).", "HSE06 ground state, with core levels and field gradients, in VASP (170 atoms): 3,416 s on 16 vCPUs (AMD EPYC)."]}